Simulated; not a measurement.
{"formula": "GaRuO4", "space_group": "P2_1/c", "property": "core-level shift in X-ray photoemission", "of": {"line": "Ga 2p", "reference": "gallium, in space group 64"}, "method": {"name": "r²SCAN without spin–orbit coupling, with a core electron taken out of one atom in a supercell of 96 atoms, and the valence electrons relaxed (ΔSCF). Our own script subtracts the reference crystal's result", "program": "VASP 6.6.1, with our DFT code and pydefect 0.10.1 for a charged supercell's images", "known_error": "Our only tests on magnets were ten lines of Fe, Co, Ni, NiO, Co₃Sn₂S₂, CuBi₂O₄ and VN (to which r²SCAN gives moments), of which divalent Cu's lay 1.5 eV below the measured one, and the others from 0.7 below to 0.4 above, while in ionic oxides without moments most lines were about 1 eV too high."}, "notes": ["The hole leaves the supercell charged. The screening part includes a correction of +0.18 eV for its periodic images, with the electrons' permittivity of 9.8 to 13.4 that our DFT code gives in PBEsol+U.", "Counted from the valence band's top, as the known error's measurements of such crystals are too, a shift tells as much of that top as of the atom's charge. Counted from the Fermi level, as most spectra are, the line would lie higher by up to that top's real distance from the conduction band. The top is r²SCAN's, whose error differs between kinds of state, so a small shift between two crystals with unlike tops may be the functional's.", "A positive shift is a higher binding energy than the reference's. The initial-state part is from the level's depth in the ground state, and the screening part is positive where the hole is screened less well than in the reference. Satellites, vibrations and surfaces are left out.", "The level's depth is from the crystal's own cell, and the screening part from two runs of the supercell with the same settings, with the hole and without. There the hole's atom is a species of its own, and the others may have softer PAW files.", "The reference was calculated at its measured structure.", "The remaining notes are on the crystal's structure and ground state.", "r²SCAN can choose the wrong magnetic order, or give one to a crystal that really has none."], "caution": "The crystal's structure or ground state is in some doubt; see the notes after the results.", "values": {"binding_energy_from_the_valence_band_top_eV": 1115.49, "binding_energy_shift_eV": -0.91, "initial_state_part_eV": -2.45, "screening_part_eV": 1.54, "counted_from": "the valence band's top", "reference_counted_from": "the Fermi level"}, "structure": {"cell": {"a": 5.458, "b": 4.537, "c": 5.451, "beta": 113.34}, "sites": [["Ga", "2a", 0, 0, 0], ["Ru", "2d", 0.5, 0, 0.5], ["O", "4e", 0.1587, 0.1931, 0.3536], ["O", "4e", 0.3501, 0.7016, 0.6594]], "relaxed_in": "r²SCAN", "starting_structure": "a calculated one from the Alexandria database"}, "ground_state": {"method": "r²SCAN", "program": "our DFT code", "energy_above_hull_meV_per_atom": 5, "magnetic_order": "antiferromagnetic"}, "notes_on_the_results": {"notes": ["The spins were started in the crystal's antiferromagnetic order. The reference, gallium, is calculated with no moments allowed, so any shift includes what the moments themselves do.", "The remaining notes are on the crystal's structure and ground state.", "Without a U, the gap in r²SCAN of a compound with moments on an open d shell can be several times too narrow.", "The ground state leaves out spin–orbit coupling, which is strong on Ru, and can change or remove the moments, and with them the order and any gap."]}, "run_times": {"this_property": ["Our DFT code, PBEsol+U DFPT permittivity and Born charges with their ground state (24 atoms, 144 k-points, further k-points of its own for the field's response, spin-polarised): 3.0 min on 16 vCPUs (AMD EPYC).", "pydefect, image-charge correction: 1 s on 4 vCPUs (AMD EPYC).", "Its runs, timed or not, include those on its reference."]}}